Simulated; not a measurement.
{"formula": "RaLa2Cr2O7", "space_group": "I4/mmm", "property": "relaxed structure and formation energy", "method": {"name": "r²SCAN+U (U = 1 eV on Cr)", "program": "dft", "known_error": "On oxides and halides with a U in our tests, it missed measured formation enthalpies by 0.03 eV per atom and volumes by 1% on average."}, "notes": ["DFT took every step of the relaxation. No distortion of lower symmetry was looked for, except any that an order of spins or orbitals brings, so the crystal may be unstable against one.", "The values with spin–orbit coupling rest on a further run, with no atom moved and the spins started along c. All the others leave it out.", "The hull is built from a list of measured and predicted phases of these elements, in the same method. Most of those were relaxed by a learned potential and then loosely by DFT, which in a few left the potential's cell as it was.", "The energies of the metals with a U, and of O₂, F₂ and Cl₂, each have a shift that is fitted to measured formation enthalpies.", "A label such as O1 counts that element's sites, in the structure's order.", "The formation energy is relative to bcc Ra, double hcp La, Cr's fitted energy and O₂'s fitted energy.", "Our list of phases has no other structure of this formula, so none was compared.", "Nearly all the compounds of Ra from which the hull is built are copies of like elements' compounds, so a missing competing phase is likelier than usual.", "Radium has no stable isotope, so this crystal is radioactive.", "Its gap is called direct or indirect in the zone of the magnetic cell, which is twice as large as the crystal's primitive cell and folds its bands.", "In our tests on oxides, the gap in r²SCAN with a U missed measured ones by 0.5 eV on average, and was about as often too wide as too narrow.", "r²SCAN+U can choose the wrong magnetic order, or give one to a crystal that really has none."], "structure": {"cell": {"a": 3.967, "c": 20.389}, "sites": [["Ra", "2a", 0, 0, 0], ["La", "4e", 0, 0, 0.1815], ["Cr", "4e", 0, 0, 0.4004], ["O", "2b", 0, 0, 0.5], ["O", "4e", 0, 0, 0.2977], ["O", "8g", 0, 0.5, 0.1073]], "relaxed_in": "r²SCAN+U (U = 1 eV on Cr)", "before_relaxation": {"source": "a guess, made by putting other elements into a known structure and scaling its cell", "space_group": "I4/mmm", "cell": {"a": 3.939, "c": 20.435}, "sites": [["Ra", "2a", 0, 0, 0], ["La", "4e", 0, 0, 0.1823], ["Cr", "4e", 0, 0, 0.4024], ["O", "2b", 0, 0, 0.5], ["O", "4e", 0, 0, 0.2941], ["O", "8g", 0, 0.5, 0.107]]}}, "values": {"formation_energy_eV_per_atom": -3.11, "energy_above_hull_meV_per_atom": 0, "band_gap_eV": 2.58, "gap_is_direct": false, "least_direct_gap_eV": 2.61, "density_g_per_cm3": 7.45, "volume_Å3_per_atom": 13.37, "magnetic_order": "antiferromagnetic", "kind_of_order_is_decided_in_this_method": true, "net_moment_μB_per_formula_unit": 0.0, "formation_energy_with_spin_orbit_eV_per_atom": -3.11, "band_gap_with_spin_orbit_eV": 2.55, "dimensions_of_bonding": 3, "is_polar": false, "nearest_neighbours_Å": {"Cr–O": 1.99, "La–O": 2.37, "Ra–O": 2.8}, "neighbours": {"Ra": "12 O (4 at 2.80 and 8 at 2.95 Å) [RaO₁₂ cuboctahedron]", "La": "9 O (1 at 2.37, 4 at 2.49 and 4 at 2.84 Å)", "Cr": "6 O (4 at 1.99, 1 at 2.03 and 1 at 2.09 Å) [CrO₆ octahedron, angles 85 to 95°]", "O1": "2 Cr at 2.03 Å (180° apart) and 4 Ra at 2.80 Å", "O2": "1 Cr at 2.09 Å and 5 La (1 at 2.37 and 4 at 2.84 Å)", "O3": "2 Cr at 1.99 Å (171° apart), 2 La at 2.49 Å and 2 Ra at 2.95 Å"}, "shortest_distances_of_other_pairs_Å": {"La–Cr": 3.26, "Ra–Cr": 3.46, "Ra–La": 3.7, "La–La": 3.96, "Ra–Ra": 3.97, "Cr–Cr": 3.97}, "lowest_mixture_of_other_formulas": [{"formula": "LaCrO3", "space_group": "Pnma", "share_of_atoms": 0.833, "formation_energy_eV_per_atom": -3.199, "structure_is_from": "the Materials Project"}, {"formula": "RaO", "space_group": "Fm-3m", "share_of_atoms": 0.167, "formation_energy_eV_per_atom": -2.601, "structure_is_by_analogy": true}], "energy_above_that_mixture_meV_per_atom": -10}, "notes_on_the_results": {"notes": ["Through its 12 O, Ra shares faces with 4 Ra, 2 La and 8 Cr, and corners with 4 Ra and 8 La. Through its 9 O, La shares faces with 1 Ra, 4 La and 4 Cr, edges with 4 La, and corners with 4 Ra, 4 La and 1 Cr. Through its 6 O, Cr shares faces with 4 Ra and 4 La, and corners with 1 La and 5 Cr (Cr–O–Cr 171 to 180°).", "Occupations of the d shells' natural orbitals, out of 1 for each spin, with U = 1 eV on Cr: Cr, majority 0.98 × 3, 0.30 × 2 and minority 0.24, 0.23, 0.12, 0.11 × 2."]}, "run_times": {"relaxation_and_ground_state": ["r²SCAN+U single point, 12 runs: from 9 s (12 atoms, 49 k-points, light settings) to 48 s (24 atoms, 32 k-points, spin-polarised, light settings) on 4 vCPUs (Intel Xeon), summing to 4.8 min.", "r²SCAN+U single point, 3 runs (24 atoms, spin-polarised): from 11 s (36 k-points, light settings) to 38 s (189 k-points) on 16 vCPUs (Intel Xeon), summing to 67 s.", "r²SCAN+U relaxation (12 atoms, 64 k-points, spin-polarised, 9 steps): 2.0 min on 4 vCPUs (Intel Xeon).", "r²SCAN+U relaxation (24 atoms, 32 k-points, spin-polarised, 6 steps): 95 s on 16 vCPUs (Intel Xeon).", "r²SCAN+U single point with band energies, 3 runs (24 atoms, spin-polarised): from 29 s (20 k-points, bands at 11 k-points) to 53 s (189 k-points, bands at 44 k-points) on 16 vCPUs (Intel Xeon), summing to 2.2 min.", "r²SCAN+U+SOC single point with band energies (24 atoms, 20 k-points, bands at 11 k-points): 3.6 min on 16 vCPUs (Intel Xeon).", "Together these used 2.7 vCPU-hours."]}}